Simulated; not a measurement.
{"formula": "YNbO4", "space_group": "I4_1/a", "property": "point defect", "of": {"defect": "O vacancy"}, "method": {"name": "r²SCAN supercell at one k-point, searched from several starting structures in PBEsol, corrected for its size, and set against HSE06's band edges", "program": "VASP 6.6.1, with our DFT code for the band edges and the permittivity, and pydefect 0.10.1 for the correction", "known_error": "Seven anion vacancies' levels were 0.6 eV from measured ones on average; formation energies were 0.5 eV off for Schottky and Frenkel pairs, nearly all in halides, and a like calculation of neutral oxygen vacancies was 0.8 eV off."}, "notes": ["Charges from +2 to 0 were calculated, in a supercell of 60 atoms whose images lie 9.9 Å apart. There, at one mean-value k-point, away from Γ, VASP relaxed five defect structures with PBEsol, and then, with r²SCAN, the best at each charge that the defect held. A relaxation stops, often at its first step in the second functional, once it is predicted to gain under 4 meV more in the first or 8 meV in the second, and that gain is counted. One that runs out of steps may have up to 50 meV left. The size correction (after Kumagai and Oba) uses a static permittivity of 14 to 21 by axis.", "In such a compound of Nb, HSE06's gap may be too wide as well as too narrow, and the levels' depths err with it. The edges' error also passes into the formation energies of charged states, and of those with a shallow or localised carrier.", "The remaining notes are on the crystal's structure and ground state.", "A measured crystal that otherwise matches it is reported with a distortion to a lower symmetry, which the calculated one lacks.", "In a wide-gap oxide of Ti, V, Nb, Ta, Mo or W, the gap in r²SCAN is typically 0 to 15% below the measured edge of absorption, by our tests."], "caution": "Some of these results are doubtful; see the notes after them.", "values": {"host_band_gap_eV": 5.46, "stable_charges": [2, 1, 0], "further_charges_may_be_stable": true, "transition_levels": [{"charges": "+2/+1", "above_valence_band_eV": 3.24, "below_conduction_band_eV": 2.22}, {"charges": "+1/0", "above_valence_band_eV": 4.01, "below_conduction_band_eV": 1.44}], "formation_energy_with_fermi_level_at_valence_band_top_eV": {"+2": -5.45, "+1": -2.21, "0": 1.8}, "formation_energy_with_fermi_level_in_mid_gap_eV": 0.01, "growth_for_these_energies": {"favours_the_defect": "most", "chemical_potentials_from_elements_at_0_K_eV": {"O": -4.33}, "in_equilibrium_with": ["solid Y₁₁Nb₃O₂₄ (structure by analogy)", "solid YNb₃O₆ from our own calculations"]}, "opposite_growth": {"chemical_potentials_from_elements_at_0_K_eV": {"O": -1.1}, "in_equilibrium_with": ["O₂ gas at 1000 K and 1 bar"], "adds_to_formation_energy_eV": 3.23}, "unpaired_electrons": {"+2": 0, "+1": 1, "0": 0}, "capture_of_a_carrier": {"charge_before": 1, "captures": "hole", "zero_phonon_line_eV": 3.24, "relaxation_energy_eV": 1.21, "mean_phonon_energy_meV": 52, "huang_rhys_factor": 23.3, "classical_barrier_to_nonradiative_capture_eV": 0.84, "emission_peak_if_radiative_eV": 2.02, "emission_width_at_300_K_eV": 0.68}}, "structure": {"origin_choice": 2, "cell": {"a": 5.198, "c": 10.983}, "sites": [["Y", "4a", 0, 0.25, 0.125], ["Nb", "4b", 0, 0.25, 0.625], ["O", "16f", 0.1774, 0, 0.2853]], "relaxed_in": "r²SCAN", "starting_structure": "a calculated one from the Materials Project"}, "ground_state": {"method": "r²SCAN", "program": "our DFT code", "energy_above_hull_meV_per_atom": 0, "magnetic_order": "none"}, "notes_on_the_results": {"notes": ["Aligned by the mean electrostatic potential, HSE06's valence-band top lies 0.71 eV below r²SCAN's, and its conduction-band bottom 0.44 eV above r²SCAN's, whose gap is 4.31 eV with the supercell's settings. Unless it is said below, a deep level stays put while those edges move, so its depth changes by that edge's shift.", "At a charge of +2, its nearest Nb (at first 1.87 Å away) moves about 0.4 Å outwards. At a charge of +1, with one unpaired electron and 76% of the atoms' spin on one Nb, its nearest Nb (at first 1.87 Å away) moves by under 0.05 Å on average. At a charge of 0, its nearest Nb (at first 1.87 Å away) moves about 0.1 Å inwards.", "At a charge of +1 the defect can capture a hole from the valence-band top, which frees 3.24 eV. The atoms then move, by 4.5 amu^½ Å in mass-weighted distance, and give 1.21 eV to phonons, so the emission peaks at 2.02 eV. Of that relaxation, 0.37 eV is the correction for the cell's size, mostly for the ions' polarisation beyond it. The motion and its forces are only those within the cell. By the forces that set off that motion, the phonons' mean energy is 52 meV, and so the Huang–Rhys factor is 23. That makes the band 0.59 eV wide at half its height in the cold, and 0.68 eV at 300 K. The two states' parabolas cross 0.84 eV up, which is the classical barrier to capture without light. Any error in HSE06's gap passes into these energies. Stiff modes rule the phonons' mean energy, so the Huang–Rhys factor is a lower bound. The hole is taken from its band's edge, though by this method it first traps itself in this crystal, by 0.40 eV, which would lower the zero-phonon line by as much. In our tests in GaN, this method's emission peaks were 0.15 to 0.9 eV too low.", "No run was made at a negative charge, since the search stops where PBEsol shows no level of the defect's own for more electrons, so such a state isn't ruled out.", "O₂ is taken as no richer than at 1000 K and 1 bar, and all else is at 0 K. With the Fermi level less than 2.72 eV above the valence-band top its energy is below zero, so it would form until it had pushed the Fermi level back.", "Another form of this crystal is 3 meV per atom lower, so this one may be unstable to a distortion that this supercell can't hold."]}, "run_times": {"this_property": ["Our DFT code, r²SCAN single point (12 atoms, 75 k-points): 5 s on 4 vCPUs (AMD EPYC).", "Our DFT code, HSE06 single point with band energies (12 atoms, 32 k-points, bands at 3 k-points): 29 s on 16 vCPUs (AMD EPYC).", "Our DFT code, r²SCAN single point with band energies (12 atoms, 128 k-points, bands at 4 k-points): 8 s on 4 vCPUs (AMD EPYC).", "Our DFT code, r²SCAN DFPT Γ-point phonons, permittivity and Born charges with their ground state (12 atoms, 75 k-points, further k-points of its own for the field's response): 14 s on 16 vCPUs (AMD EPYC).", "pydefect, finite-size charge corrections, 8 runs: 2 s each on 4 vCPUs, summing to 16 s.", "Its runs, timed or not, include those on the perfect crystal, and any on an element, but not those behind its hull of competing phases."]}}